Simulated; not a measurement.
{"film": "ZrSi2", "face": "ZrSi₂(021)", "precursor": "Zr(N(CH3)2)3Cp", "co_reactants": ["SiHCl3", "H2"], "abbreviations": {"CpH": "cyclopentadiene, C5H6", "Cp": "cyclopentadienyl, C5H5"}, "about": "A calculated cycle of thermal atomic layer deposition (ALD), in growth on one face of the film itself, so it says nothing of nucleation on another material. Its values are calculated, and use a measurement only where they say so. The precursor and the process may never have been tried, and volatility wasn't calculated. * marks an adsorbed species, (g) a gas and (s) a solid. Formulas show which atoms are joined, and no multiple bonds.", "caveat": "In rev-vdW-DF2's tests of this slab with Cl, CO and an adatom, a finer k-mesh than the energies' moved an energy of adsorption by up to 0.02 eV (1.3%), a wider cell (where the site was the same) by 0.03 eV (2.3%), and more held layers by 0.10 eV (7.1%), where the percentages are of those energies' mean size. By rev-vdW-DF2's static energies this ending would take up more Si even at the film's Si-poor limit, so a lone fragment here binds to a face that would probably be partly covered.", "series": ["Thermal ALD on ZrSi₂(021) with SiHCl3 and then H2, in which the metal's precursor changes", "Thermal ALD on ZrSi₂(021) from Zr(N(CH3)2)3Cp, in which the co-reactant changes", "Thermal ALD from Zr(N(CH3)2)3Cp and SiHCl3 and then H2, in which the film or its face changes"], "conditions": "Zr(N(CH3)2)3Cp at 10 Pa for 2 s, then SiHCl3 at 100 Pa for 10 s, then H2 at 100 Pa for 10 s, each followed by 5 s in vacuum.", "method": {"slab": "The slab was cut from the crystal at rev-vdW-DF2's lattice (a = 3.698, b = 14.789, c = 3.674 Å), and is 8.9 Å thick, with its lowest 56% of atoms held and Si outermost. In rev-vdW-DF2 it had the lowest surface energy, by only 2.8%, of 36 endings of 9 low-index faces that aren't polar, each in its smallest cell, at chemical potentials midway between those of the film's equilibria with its two neighbouring solids.", "dft": "Plane-wave PAW DFT in our DFT code. Each adsorbed fragment and each step was calculated alone on a slab about 11 to 14 Å wide. Learned potentials proposed poses and paths, and rev-vdW-DF2 gave the structures and the adsorbates' harmonic vibrations. r²SCAN+rVV10, optB88-vdW and RPBE are single points on those. optB88-vdW is close kin to rev-vdW-DF2, so their agreement shows little. RPBE has no dispersion, and can leave a molecule unbound on those structures, which acts as a false barrier to its landing, so its kinetics means little for bulky precursors.", "network": "The steps were listed by rule: the loss of each ligand, the scissions of small fragments, chosen transfers of H and of ligands, and the ways to volatile products. A step outside that list may be faster. A metal complex or silane that any of our cycles doses is taken only in the pose in which it lands, even where a step makes it on the face. Some have a form that is lower by 0.2 to about 2 eV, so such a step can be far too slow. A larger ligand breaks down only by the one or two routes that a rough search with the learned potential PET-MAD found easiest, and takes H in one order. That choice matters: for one Ru precursor, adding other cycles' carbon fragments cut the growth 7 to 600 times, and the precursor's own deposition thousands of times.", "rates": "Harmonic transition-state theory, on the adsorbates' own modes less a saddle's lowest, with those under 50 cm⁻¹ raised to that, and ideal gases with their full entropy. There's no tunnelling, and equivalent paths count once. Diffusion and a molecule's landing in its adsorbed state are assumed to have no barrier. An atom joins or leaves a solid, with no barrier, as a bare adatom. On a flat face a lone one usually lies well above the solid, so the last ligand may leave more easily at a real step or island. A metal atom can also do so with one of the face's O, as at a kink, and in a further run with one halogen. Either can give etching, which may or may not be real. Where DFT's layers of a compound film's own elements, or of Al or Zn, gather into islands, atoms also pass straight between those and the solids, which can speed etching as well as growth, though a step's values are a lone adatom's. Other atoms first have to leave theirs.", "simulation": "Our own mean-field rate equations, with 15 sites a nm² and nothing fitted to measurements, ran from the clean face for up to 100 cycles. Residues can go on building up for thousands, so even a growth that isn't marked as still changing may later fall, or stop. By-products never return, one with a metal, Si or B but no C or H leaves no faster than its vapour pressure in that functional allows (where it isn't also a reactant, and the calculated solids and 100 Pa of O2 can make it up; RPBE's is often many powers of ten above the others', and can give false etching), and the face keeps its structure. In a cycle, residues stay on top and block the face, and a solid that their chemical potentials favour is only noted. The precursor was also run by itself, on the steps that all its cycles on this face share, and once more with its metal's carbides, nitrides, oxides and phosphides free to grow and one atomic layer of the film within reach. Any carbon of its own can also become graphite, with no barrier, in a third such run, and in no other. In those three its own O, and its N except on a nitride, are crowded as its other fragments are. No other solid has a surface of its own, so the model can miss the growth of an oxide that ends a real window. The cycles ended sooner only where they repeated exactly, or were very slow to integrate. Any others are marked as still changing if their deposit varied by over 5% plus 0.005 atoms a nm² in the last 30, unless they swing. A swing's mean can depend on the time steps. The metal and each calculated compound of the film's two elements can grow, with no barrier to nucleation or to mixing, though a bare metal atom reaches a compound only through its pure solid, and one atomic layer of the earlier film can react in each cycle, or in the whole of a reactant's run by itself. Many windows rest on that depth. Si or B that nothing takes up stays adsorbed, so its dose limits itself by assumption. Bare foreign adatoms that are under 1e-20 a site name no solid, unless the face also holds islands of them, or bare carbon chains.", "crowding": "A fragment's binding weakens as in DFT's layers of it, or of one with the same two or more atoms other than H, and steeply beyond the densest, which a small cell can make too sharp for a large ligand. Any other, and NH3, is raised by the layer's spreading pressure times its van der Waals footprint, and if it's volatile by at most its binding. Any attraction in DFT's layers is left out, unless single atoms gather into islands. A gas with a calculated vapour pressure counts as volatile above 1e-4 Pa, a sharp switch that can itself start or stop the growth. Only this cycle's own layers lend their curves, so another cycle on this face may crowd the same fragment differently. A molecule that may lie on top of the layer takes almost no room, so one that evaporates slowly can pile up past a layer. A metal complex's saddle is raised as its reactants are, and any other by the mean of its two sides. There are no hydrogen bonds between unlike species, so NH3 and H2O are hindered too much. In 5678 of our rev-vdW-DF2 calculations of a fragment or a saddle in a layer of another, made after this rule was chosen, the mean rise was 0.52 eV, and 0.80 eV by this rule, whose mean error was 0.50 eV (77% of the rises' mean size). 40% of those layers were of O, CO, Cl or F, and 75% on pure metals. A full layer can jam, since a step's products need their whole size in it, which can give a false lack of growth. Growth can be very sensitive to those sizes: making one residue 7% smaller cut one cycle's a hundredfold, and giving fragments that differ only in H their own sizes, in place of one, moved some onsets by over 200 K, in several functionals alike. The model also assumes that H crowds only H, that bare metal atoms crowd only each other, that a co-reactant's own O, N, halogen, Si, B, Al or Zn species crowd only each other (but for O beside a halide or oxide precursor), and that all the rest crowd each other. In DFT's layers those groups do crowd each other. The assumption stands in for a real layer's defects and for reactions on top of it, so the groups' amounts can add up to more than a real face holds. One further run has a single group. Where a layer was calculated in two cells, and its lone fragment binds more strongly in the wider one than in the narrower, that gain is left out, as is any smaller repulsion."}, "checks_against_measurements": ["This model missed our pass mark against published processes (70% of each outcome right, and temperatures within 50 K, better than guessing their median and 75% in order). So did an earlier version, whose cases guided its changes. It ran at its own doses, on flat faces, and is fitted to no case, but wasn't built blind to any. Growth counted, self-limited or not, at any temperature that the paper tried, unless one foreign solid stayed favoured. The figures are rev-vdW-DF2's. Its new cases are too few for a pass. Of 6 processes that grew the metal, it grew it in 3, but all of those are just old cases with one more dose. In 6 that grew an oxide or a nitride, it grew no metal, but nothing else either. For 7 precursors, its temperatures of decomposition were a mean 219 K from the published ones (42% of the absolute temperature; +162 K with its sign), or 120 K (23%; +40 K) if their carbon can become graphite, against 85 K for guessing their median. Many of the published ones are only upper bounds, and one is disputed. On the old cases, which are no test of the changes, it grew the metal in 19 of the 24 that did (RPBE in 4, and rev-vdW-DF2 in 2 if every adsorbate crowds every other), and wrongly in 3 of the 11 that didn't. It was off by 78 K (16%; +58 K) in 18 lowest reported temperatures of growth, against 47 K for guessing, and by 267 K (50%; +255 K) in 8 of decomposition, or 126 K (24%; +37 K) with graphite, against 86 K. Temperatures outside 50 to 650 °C count as those ends, and without graphite 9 of the 15 precursors didn't decompose below 650 °C. Most of the processes that grew the metal burn the ligands of Ru, Rh or Ir, and none confirms the model's growth from a chloride, or of a silicide or an aluminide.", "The model also missed our pass mark on published processes for Co, Cu, Ni, Pt, W and four nitrides, with no silicide or aluminide among them. They were listed beforehand, but the model was then changed after runs on closely related cycles, and a few weren't calculated. In rev-vdW-DF2 it grew the metal in 13 of 15 that did (7 if every adsorbate crowds every other, and 4 in RPBE), though two of those were only a Cu precursor's own decomposition. The count stayed at 13 until more of nitrogen's steps were added, which made it 14, but that came after these results had been seen, so the gain is no test. It grew the metal in just 2 of 12 more that had been set aside as poorer tests. It grew a conducting nitride in 2 of 10 that did, and only from 450 °C. Of 28 that gave an oxide, another nitride or nothing, it wrongly grew the conductor in 11 (4 with that crowding), and nothing in 14. With O₂ or O₃ as the only co-reactant, all 12 processes of Co, Cu, Ni and W really gave oxides, but it gave the metal in 7. It was off by a mean 122 K (23% of the absolute temperature; +89 K with its sign) in 11 lowest reported temperatures of growth, most of all on the nitrides, against 79 K for guessing their median. In 11 temperatures of decomposition, many only bounds and none on Cu or Ni, it was off by 264 K (51%; +264 K), or 135 K (26%; +84 K) with graphite, against 66 K. Those figures count as 650 °C the 2 that didn't grow below that, and the 7 that didn't decompose (1 with graphite).", "Against the tabulated enthalpies of 26 whole reactions of 12 precursors (halides, carbonyls and RuO₄), for each molecule of precursor, the mean absolute error was 1.57 eV (47% of the mean size) in rev-vdW-DF2, 1.59 (47%) in r²SCAN+rVV10, 1.94 (57%) in optB88-vdW and 1.76 (52%) in RPBE. Every one was too far uphill in every method, so the methods' spread doesn't show this error. VASP repeated three of them in all but RPBE, and was a further 0.05 to 0.36 eV uphill (2% to 13% of the error). In rev-vdW-DF2, 93 differences between them of over 0.3 eV (5.1 on average) were 15% off, and 95% had the right sign. So rev-vdW-DF2 missed our pass mark (0.5 eV and 15%). For 3 that burn two precursors' ligands, the mean absolute error was 5.53 eV (8.9% of the mean size) in rev-vdW-DF2, 4.46 (7.1%) in r²SCAN+rVV10, 5.67 (9.1%) in optB88-vdW and 4.88 (7.8%) in RPBE. So rev-vdW-DF2 missed our pass mark (the same).", "Against 15 barriers of small molecules on Ru, Rh, Ir and NiAl, derived from measurements (three are those of functionals that match molecular beams, one of them RPBE), the mean absolute error was 0.41 eV (46% of the mean size) in rev-vdW-DF2, 0.50 (55%) in r²SCAN+rVV10, 0.35 (39%) in optB88-vdW and 0.16 (18%) in RPBE. On average rev-vdW-DF2 put the 7 from the gas 0.56 eV (77%) too low, the 5 splittings on the surface 0.29 eV (31%) too low and the 3 recombinations 0.28 eV (22%) too high. In rev-vdW-DF2, 29 differences between them of over 0.2 eV (0.87 on average) were 58% off, and 86% had the right sign. So rev-vdW-DF2 missed our pass mark (0.2 eV and 25%, with differences under 50% off and 85% right in sign). RPBE met it. Trends between faces are barely tested. No measured case had a halogen, a precursor or a large ligand, or was on Mo or a silicide.", "Against 9 binding energies of H, O and small molecules on Ru, Rh and Ir, derived from measurements, the mean absolute error was 0.33 eV (29% of the mean size) in rev-vdW-DF2, 0.49 (43%) in r²SCAN+rVV10, 0.33 (29%) in optB88-vdW and 0.29 (25%) in RPBE. In rev-vdW-DF2, all of them were too strong. RPBE's error is mostly that of NH₃ and two alkanes, which it binds too weakly or not at all. In rev-vdW-DF2, 7 differences between them of over 0.2 eV (0.61 on average) were 25% off, and 100% had the right sign. So rev-vdW-DF2 missed our pass mark (0.2 eV and 25%, with differences under 50% off and 85% right in sign). Trends between faces are barely tested. No measured case had a halogen, a precursor or a large ligand, or was on Mo or a compound."], "this_network": {"fragments": 115, "steps": {"with a saddle": 165, "with no saddle on their lowest proposed path": 1, "with an estimated top": 5, "dropped, since a fragment of theirs falls apart by itself": 1}, "layers": 20}, "how_steps_are_given": "Each functional's list is the reaction energy and the barrier (electronic, in eV), and log10 of the rate constant per second at 200, 300 and 400 °C. All are for the bare face, and count from reactants that lie apart, so crowding changes them. A rate is the constant times each reactant's coverage, and a landing's is for one site at its dose's pressure. The bonds and the prefactor are rev-vdW-DF2's, and the prefactor goes with the electronic barrier at 300 °C. The lists of fastest steps rank only scissions, chosen transfers and desorption, and not additions or most other reverse steps, which may be faster.", "cycle": {"simulation": "rev-vdW-DF2's at 400 °C", "outcome": "etching, with solid ZrN favoured", "route": "A closed route for one unit of film, which doesn't run at any useful rate. It's pieced together from the commonest steps in any of that simulation's cycles, with a preference for taking up a co-reactant and for ordinary by-products.", "net": {"reaction": "Zr(N(CH3)2)3Cp(g) + 2 SiHCl3(g) + 3 H2(g) → ZrSi2(s) + 3 CH3NCH2(g) + 5/2 C2H4(g) + 6 HCl(g)", "electronic energy, and free energy at 200, 300 and 400 °C with each gas at 1 bar, in eV": {"rev-vdW-DF2": [8.46, 4.13, 3.28, 2.43], "r²SCAN+rVV10": [9.24, 4.91, 4.06, 3.21], "optB88-vdW": [8.98, 4.66, 3.8, 2.95], "RPBE": [6.99, 2.67, 1.81, 0.96]}, "agreement": "The functionals agree on the sign at 300 °C, where they differ by up to 2.25 eV, or 69% of its mean size."}, "doses": [{"dose": "Zr(N(CH3)2)3Cp", "sum": "Zr(N(CH3)2)3Cp(g) → Zr(Cp)* + 3 CH3NCH2(g) + 3/2 H2(g)", "steps": [{"step": "Zr(N(CH3)2)3Cp(g) → Zr(N(CH3)2)3(Cp)*", "rev-vdW-DF2": [-1.37, 0.0, 3.7, 3.6, 3.6], "r²SCAN+rVV10": [-1.52, 0.0, 3.7, 3.6, 3.6], "optB88-vdW": [-1.5, 0.0, 3.7, 3.6, 3.6], "RPBE": [0.45, 0.45, -9.8, -8.7, -7.9]}, {"step": "Zr(N(CH3)2)3(Cp)* → Zr(N(CH3)2)2(Cp)* + N(CH3)2*", "rev-vdW-DF2": [-2.08, 0.38, 8.2, 8.9, 9.4], "r²SCAN+rVV10": [-2.11, 0.39, 8.0, 8.8, 9.3], "optB88-vdW": [-1.91, 0.39, 8.0, 8.8, 9.3], "RPBE": [-0.93, 0.51, 6.8, 7.8, 8.4], "bonds_at_the_saddle": "Zr–N 3.18 Å", "log10_prefactor": 12.2}, {"step": "Zr(N(CH3)2)2(Cp)* → Zr(N(CH3)2)(Cp)* + N(CH3)2*", "rev-vdW-DF2": [-0.84, 0.3, 9.8, 10.4, 10.8], "r²SCAN+rVV10": [-0.92, 0.22, 10.7, 11.2, 11.5], "optB88-vdW": [-0.74, 0.32, 9.6, 10.2, 10.7], "RPBE": [-0.95, 0.0, 13.0, 13.1, 13.1], "bonds_at_the_saddle": "Zr–N 2.90 Å", "log10_prefactor": 13.1}, {"step": "Zr(N(CH3)2)(Cp)* → Zr(Cp)* + N(CH3)2*", "rev-vdW-DF2": [-0.73, 0.3, 9.8, 10.4, 10.8], "r²SCAN+rVV10": [-0.79, 0.28, 9.9, 10.5, 10.9], "optB88-vdW": [-0.68, 0.27, 10.1, 10.6, 11.0], "RPBE": [-0.91, 0.0, 13.0, 13.1, 13.1], "bonds_at_the_saddle": "Zr–N 2.88 Å", "log10_prefactor": 13.0}, {"step": "N(CH3)2* → CH3NCH2* + H*", "times": "3", "rev-vdW-DF2": [0.3, 1.29, 1.1, 3.2, 4.7], "r²SCAN+rVV10": [0.22, 1.4, 0.0, 2.3, 3.9], "optB88-vdW": [0.32, 1.35, 0.4, 2.6, 4.2], "RPBE": [0.37, 1.42, -0.3, 2.0, 3.7], "bonds_at_the_saddle": "C–H 1.78 Å", "log10_prefactor": 14.5}, {"step": "CH3NCH2* → CH3NCH2(g)", "times": "3", "rev-vdW-DF2": [1.79, 1.79, 0.0, 3.1, 5.3], "r²SCAN+rVV10": [1.98, 1.98, -2.1, 1.5, 3.9], "optB88-vdW": [1.78, 1.78, 0.1, 3.3, 5.4], "RPBE": [0.82, 0.82, 10.3, 11.7, 12.6], "log10_prefactor": 18.9}, {"step": "2 H* → H2*", "times": "3/2", "rev-vdW-DF2": [0.97, 1.3, 0.1, 2.5, 4.1], "r²SCAN+rVV10": [1.15, 1.46, -1.6, 1.0, 2.9], "optB88-vdW": [0.96, 1.33, -0.2, 2.1, 3.8], "RPBE": [0.93, 1.29, 0.2, 2.5, 4.1], "bonds_at_the_saddle": "H–H 1.20 Å", "log10_prefactor": 13.8}, {"step": "H2* → H2(g)", "times": "3/2", "rev-vdW-DF2": [0.14, 0.14, 13.0, 13.1, 13.1], "r²SCAN+rVV10": [0.17, 0.17, 13.0, 13.1, 13.1], "optB88-vdW": [0.11, 0.11, 13.0, 13.1, 13.1], "RPBE": [-0.06, 0.0, 13.0, 13.1, 13.1], "log10_prefactor": 14.3}]}, {"dose": "SiHCl3", "sum": "Zr(Cp)* + 2 SiHCl3(g) → Zr(cyclo[CCHCHCHCH])* + 3 HCl(g) + 3 Cl* + 2 Si*", "steps": [{"step": "Zr(Cp)* → Zr(cyclo[CCHCHCHCH])* + H*", "rev-vdW-DF2": [0.34, 1.77, -5.3, -2.3, -0.1], "r²SCAN+rVV10": [0.32, 1.88, -6.6, -3.3, -1.0], "optB88-vdW": [0.43, 1.83, -6.0, -2.9, -0.6], "RPBE": [0.74, 2.05, -8.4, -4.8, -2.3], "bonds_at_the_saddle": "C–H 2.03 Å", "log10_prefactor": 13.2}, {"step": "SiHCl3(g) → SiHCl3*", "times": "2", "rev-vdW-DF2": [-0.39, 0.0, 4.8, 4.8, 4.7], "r²SCAN+rVV10": [-0.39, 0.0, 4.8, 4.8, 4.8], "optB88-vdW": [-0.47, 0.0, 4.8, 4.8, 4.8], "RPBE": [0.29, 0.29, -1.7, -1.0, -0.4]}, {"step": "SiHCl3* → SiCl3* + H*", "times": "2", "rev-vdW-DF2": [-1.28, 0.14, 10.7, 10.9, 11.1], "r²SCAN+rVV10": [-1.43, 0.2, 10.1, 10.4, 10.6], "optB88-vdW": [-1.21, 0.2, 10.0, 10.4, 10.6], "RPBE": [-0.96, 0.38, 8.1, 8.8, 9.3], "bonds_at_the_saddle": "Si–H 1.60 Å", "log10_prefactor": 12.2}, {"step": "SiCl3* → SiCl2* + Cl*", "times": "2", "rev-vdW-DF2": [-0.67, 0.3, 9.2, 9.7, 10.1], "r²SCAN+rVV10": [-0.72, 0.5, 7.1, 8.0, 8.6], "optB88-vdW": [-0.58, 0.37, 8.4, 9.1, 9.6], "RPBE": [-0.63, 0.5, 7.1, 8.0, 8.6], "bonds_at_the_saddle": "Cl–Si 2.75 Å", "log10_prefactor": 12.4}, {"step": "SiCl2* → SiCl* + Cl*", "times": "2", "rev-vdW-DF2": [-0.87, 0.21, 10.0, 10.4, 10.7], "r²SCAN+rVV10": [-0.89, 0.34, 8.7, 9.3, 9.8], "optB88-vdW": [-0.77, 0.26, 9.5, 10.0, 10.3], "RPBE": [-0.78, 0.3, 9.1, 9.6, 10.0], "bonds_at_the_saddle": "Si–Cl 2.30 Å", "log10_prefactor": 12.3}, {"step": "SiCl* → Cl* + Si*", "times": "2", "rev-vdW-DF2": [-0.39, 0.64, 5.8, 7.0, 7.8], "r²SCAN+rVV10": [-0.43, 0.83, 3.8, 5.3, 6.4], "optB88-vdW": [-0.43, 0.59, 6.3, 7.4, 8.2], "RPBE": [-0.15, 0.93, 2.7, 4.4, 5.6], "bonds_at_the_saddle": "Si–Cl 2.58 Å", "log10_prefactor": 12.6}, {"step": "Cl* + H* → HCl*", "times": "3", "rev-vdW-DF2": [2.0, 2.05, -7.4, -3.5, -0.8], "r²SCAN+rVV10": [2.19, 2.24, -9.5, -5.3, -2.3], "optB88-vdW": [1.99, 2.03, -7.3, -3.4, -0.7], "RPBE": [1.85, 1.85, -5.8, -2.2, 0.3], "bonds_at_the_saddle": "Cl–H 1.30 Å", "log10_prefactor": 14.5}, {"step": "HCl* → HCl(g)", "times": "3", "rev-vdW-DF2": [0.23, 0.23, 12.6, 12.9, 13.1], "r²SCAN+rVV10": [0.24, 0.24, 12.5, 12.8, 13.0], "optB88-vdW": [0.25, 0.25, 12.5, 12.8, 13.0], "RPBE": [-0.18, 0.0, 13.0, 13.1, 13.1], "log10_prefactor": 15.0}]}, {"dose": "H2", "sum": "Zr(cyclo[CCHCHCHCH])* + 9/2 H2(g) + 3 Cl* + 2 Si* → ZrSi2(s) + 5/2 C2H4(g) + 3 HCl(g)", "steps": [{"step": "Zr(cyclo[CCHCHCHCH])* → Zr* + cyclo[CCHCHCHCH]*", "rev-vdW-DF2": [0.97, 2.36, -11.2, -6.8, -3.8], "r²SCAN+rVV10": [1.06, 2.5, -12.7, -8.1, -4.8], "optB88-vdW": [0.95, 2.29, -10.5, -6.3, -3.3], "RPBE": [1.01, 2.18, -9.3, -5.3, -2.5], "bonds_at_the_saddle": "Zr–C 2.67 Å", "log10_prefactor": 13.9}, {"step": "cyclo[CCHCHCHCH]* → CHCHCHCHC*", "rev-vdW-DF2": [0.36, 0.97, 4.4, 6.0, 7.2], "r²SCAN+rVV10": [0.25, 1.01, 4.0, 5.7, 6.9], "optB88-vdW": [0.32, 0.98, 4.3, 6.0, 7.1], "RPBE": [0.28, 1.07, 3.3, 5.1, 6.5], "bonds_at_the_saddle": "C–C 2.09 Å", "log10_prefactor": 14.6}, {"step": "CHCHCHCHC* → CHCHC* + C2H2*", "rev-vdW-DF2": [-0.56, 0.67, 5.6, 6.8, 7.6], "r²SCAN+rVV10": [-0.6, 0.74, 4.9, 6.1, 7.0], "optB88-vdW": [-0.51, 0.76, 4.7, 6.0, 6.9], "RPBE": [-0.32, 1.0, 2.1, 3.9, 5.1], "bonds_at_the_saddle": "C–C 1.97 Å", "log10_prefactor": 12.7}, {"step": "CHCHC* → CHCC* + H*", "rev-vdW-DF2": [0.22, 1.46, -0.6, 1.8, 3.6], "r²SCAN+rVV10": [0.15, 1.52, -1.3, 1.2, 3.1], "optB88-vdW": [0.23, 1.52, -1.3, 1.3, 3.1], "RPBE": [0.3, 1.57, -1.9, 0.8, 2.7], "bonds_at_the_saddle": "C–H 1.38 Å", "log10_prefactor": 14.6}, {"step": "CHCC* → CCC* + H*", "rev-vdW-DF2": [0.41, 1.41, -0.7, 1.7, 3.4], "r²SCAN+rVV10": [0.39, 1.49, -1.5, 1.1, 2.9], "optB88-vdW": [0.4, 1.45, -1.1, 1.4, 3.2], "RPBE": [0.48, 1.47, -1.3, 1.2, 3.0], "bonds_at_the_saddle": "C–H 1.51 Å", "log10_prefactor": 14.1}, {"step": "CCC* → C2* + C*", "rev-vdW-DF2": [-0.04, 1.38, -1.0, 1.5, 3.3], "r²SCAN+rVV10": [-0.2, 1.51, -2.3, 0.4, 2.3], "optB88-vdW": [-0.09, 1.35, -0.6, 1.8, 3.5], "RPBE": [0.04, 1.48, -2.0, 0.7, 2.6], "bonds_at_the_saddle": "C–C 1.91 Å", "log10_prefactor": 13.7}, {"step": "H2(g) → H2*", "times": "9/2", "rev-vdW-DF2": [-0.14, 0.0, 4.8, 4.7, 4.7], "r²SCAN+rVV10": [-0.17, 0.0, 5.1, 5.0, 4.9], "optB88-vdW": [-0.11, 0.0, 4.4, 4.4, 4.5], "RPBE": [0.06, 0.06, 2.6, 2.9, 3.2]}, {"step": "H2* → 2 H*", "times": "9/2", "rev-vdW-DF2": [-0.97, 0.32, 10.5, 10.9, 11.2], "r²SCAN+rVV10": [-1.15, 0.31, 10.7, 11.1, 11.3], "optB88-vdW": [-0.96, 0.37, 10.1, 10.5, 10.9], "RPBE": [-0.93, 0.36, 10.1, 10.6, 10.9], "bonds_at_the_saddle": "H–H 1.20 Å", "log10_prefactor": 13.8}, {"step": "C2* + H* → CHC*", "rev-vdW-DF2": [0.05, 1.29, -0.3, 2.0, 3.6], "r²SCAN+rVV10": [0.19, 1.46, -2.1, 0.6, 2.4], "optB88-vdW": [0.07, 1.34, -0.8, 1.6, 3.3], "RPBE": [-0.05, 1.27, -0.1, 2.2, 3.8], "bonds_at_the_saddle": "C–H 1.63 Å", "log10_prefactor": 13.4}, {"step": "CHC* + H* → C2H2*", "rev-vdW-DF2": [-0.2, 0.66, 6.2, 7.4, 8.2], "r²SCAN+rVV10": [-0.22, 0.8, 4.8, 6.2, 7.2], "optB88-vdW": [-0.19, 0.73, 5.4, 6.7, 7.7], "RPBE": [-0.35, 0.64, 6.4, 7.5, 8.3], "bonds_at_the_saddle": "C–H 1.53 Å", "log10_prefactor": 13.2}, {"step": "C2H2* + H* → CH2CH*", "times": "2", "rev-vdW-DF2": [-0.07, 0.8, 5.0, 6.4, 7.4], "r²SCAN+rVV10": [0.02, 0.98, 3.1, 4.9, 6.1], "optB88-vdW": [-0.11, 0.84, 4.6, 6.1, 7.1], "RPBE": [-0.15, 0.86, 4.4, 5.9, 7.0], "bonds_at_the_saddle": "C–H 1.58 Å", "log10_prefactor": 13.5}, {"step": "CH2CH* → CH2* + CH*", "times": "2", "rev-vdW-DF2": [-0.15, 0.94, 3.8, 5.4, 6.5], "r²SCAN+rVV10": [-0.27, 1.0, 3.0, 4.8, 6.0], "optB88-vdW": [-0.13, 0.96, 3.5, 5.2, 6.3], "RPBE": [-0.1, 1.06, 2.4, 4.3, 5.6], "bonds_at_the_saddle": "C–C 2.12 Å", "log10_prefactor": 13.6}, {"step": "Cl* + H* → HCl*", "times": "3", "values": "as above"}, {"step": "HCl* → HCl(g)", "times": "3", "values": "as above"}, {"step": "C* + H* → CH*", "rev-vdW-DF2": [-0.1, 1.52, -2.8, 0.0, 2.0], "r²SCAN+rVV10": [-0.07, 1.66, -4.2, -1.2, 1.0], "optB88-vdW": [-0.06, 1.54, -3.0, -0.1, 1.8], "RPBE": [-0.19, 1.47, -2.2, 0.5, 2.4], "bonds_at_the_saddle": "C–H 1.68 Å", "log10_prefactor": 13.4}, {"step": "CH* + H* → CH2*", "times": "3", "rev-vdW-DF2": [0.38, 1.14, 1.2, 3.3, 4.8], "r²SCAN+rVV10": [0.44, 1.33, -0.8, 1.6, 3.4], "optB88-vdW": [0.32, 1.15, 1.1, 3.2, 4.7], "RPBE": [0.29, 1.17, 0.9, 3.0, 4.5], "bonds_at_the_saddle": "C–H 1.63 Å", "log10_prefactor": 13.3}, {"step": "2 CH2* → C2H4*", "times": "5/2", "rev-vdW-DF2": [0.09, 0.79, 3.7, 5.2, 6.3], "r²SCAN+rVV10": [0.14, 0.91, 2.4, 4.1, 5.3], "optB88-vdW": [0.16, 0.86, 2.9, 4.5, 5.7], "RPBE": [0.08, 0.9, 2.5, 4.2, 5.4], "bonds_at_the_saddle": "C–C 2.06 Å", "log10_prefactor": 12.1}, {"step": "C2H4* → C2H4(g)", "times": "5/2", "rev-vdW-DF2": [1.25, 1.25, 4.0, 6.3, 7.8], "r²SCAN+rVV10": [1.45, 1.45, 1.9, 4.5, 6.3], "optB88-vdW": [1.18, 1.18, 4.9, 7.0, 8.4], "RPBE": [0.53, 0.53, 11.8, 12.7, 13.1], "log10_prefactor": 17.3}, {"step": "Zr* → Zr(s)", "reaction_energy_eV": {"rev-vdW-DF2": 0.42, "r²SCAN+rVV10": 0.54, "optB88-vdW": 0.37, "RPBE": 0.44}}, {"step": "1/2 Zr(s) + Si* → 1/2 ZrSi2(s)", "times": "2", "reaction_energy_eV": {"rev-vdW-DF2": -0.78, "r²SCAN+rVV10": -0.8, "optB88-vdW": -0.73, "RPBE": -0.72}}]}]}, "competing_reactions": {"fastest_steps_of_each_reactant_and_ligand": {"Zr(N(CH3)2)3(Cp)*": [{"step": "Zr(N(CH3)2)3(Cp)* → Zr(N(CH3)2)3Cp(g)", "rev-vdW-DF2": [1.37, 1.37, 7.1, 9.4, 11.0], "r²SCAN+rVV10": [1.52, 1.52, 5.5, 8.1, 9.9], "optB88-vdW": [1.5, 1.5, 5.7, 8.3, 10.1], "RPBE": [-0.45, 0.0, 13.0, 13.1, 13.1], "log10_prefactor": 21.4}, {"step": "Zr(N(CH3)2)3(Cp)* → Zr(N(CH3)2)2(Cp)* + N(CH3)2*", "values": "as above"}, {"step": "Zr(N(CH3)2)3(Cp)* → Zr(cyclo[CCHCHCHCH])(N(CH3)2)3* + H*", "rev-vdW-DF2": [-1.14, 0.52, 6.6, 7.4, 7.9], "r²SCAN+rVV10": [-1.29, 0.52, 6.6, 7.3, 7.9], "optB88-vdW": [-1.01, 0.64, 5.3, 6.3, 7.0], "RPBE": [-0.36, 1.09, 0.6, 2.4, 3.6], "bonds_at_the_saddle": "C–H 1.48 Å", "log10_prefactor": 11.9}], "SiHCl3*": [{"step": "SiHCl3* → SiHCl3(g)", "rev-vdW-DF2": [0.39, 0.39, 12.3, 12.9, 13.1], "r²SCAN+rVV10": [0.39, 0.39, 12.2, 12.8, 13.1], "optB88-vdW": [0.47, 0.47, 11.4, 12.1, 12.6], "RPBE": [-0.29, 0.0, 13.0, 13.1, 13.1], "log10_prefactor": 16.2}, {"step": "SiHCl3* → SiCl3* + H*", "values": "as above"}, {"step": "SiHCl3* → SiHCl2* + Cl*", "rev-vdW-DF2": [-1.59, 0.3, 9.0, 9.5, 9.9], "r²SCAN+rVV10": [-1.7, 0.34, 8.5, 9.1, 9.6], "optB88-vdW": [-1.49, 0.35, 8.4, 9.1, 9.5], "RPBE": [-1.22, 0.54, 6.4, 7.4, 8.1], "bonds_at_the_saddle": "Si–Cl 2.09 Å", "log10_prefactor": 12.1}], "H2*": [{"step": "H2* → H2(g)", "values": "as above"}, {"step": "H2* → 2 H*", "values": "as above"}], "N(CH3)2*": [{"step": "N(CH3)2* → CH3NCH2* + H*", "values": "as above"}], "(Cp)*": [{"step": "(Cp)* → cyclo[CCHCHCHCH]* + H*", "rev-vdW-DF2": [-0.56, 1.07, 3.6, 5.3, 6.5], "r²SCAN+rVV10": [-0.57, 1.17, 2.5, 4.4, 5.7], "optB88-vdW": [-0.52, 1.09, 3.3, 5.1, 6.3], "RPBE": [-0.41, 0.96, 4.7, 6.2, 7.3], "bonds_at_the_saddle": "C–H 1.67 Å", "log10_prefactor": 14.7}]}, "the_precursor_alone": {"about": "One dose and purge of the precursor on the clean face at 400 °C, in rev-vdW-DF2's simulation.", "gases_given_off_less_taken_up_per_nm2": {"H2(g)": 3.0, "Zr(N(CH3)2)3Cp(g)": -0.36, "CH3NCH2(g)": 0.15, "HCN(g)": 0.0089}, "left_on_each_nm2": {"Si*": 5.0, "C*": 1.4, "N*": 0.92, "Zr(cyclo[CCHCHCHCH])*": 0.32, "CCC*": 0.16}, "one_of_its_routes": "Zr(N(CH3)2)3Cp(g) → Zr(cyclo[CCHCHCHCH])* + 3 CH3NCH2(g) + 2 H2(g)", "steps": [{"step": "Zr(N(CH3)2)3Cp(g) → Zr(N(CH3)2)3(Cp)*", "values": "as above"}, {"step": "Zr(N(CH3)2)3(Cp)* → Zr(N(CH3)2)2(Cp)* + N(CH3)2*", "values": "as above"}, {"step": "Zr(N(CH3)2)2(Cp)* → Zr(N(CH3)2)(Cp)* + N(CH3)2*", "values": "as above"}, {"step": "Zr(N(CH3)2)(Cp)* → Zr(Cp)* + N(CH3)2*", "values": "as above"}, {"step": "Zr(Cp)* → Zr(cyclo[CCHCHCHCH])* + H*", "values": "as above"}, {"step": "N(CH3)2* → CH3NCH2* + H*", "times": "3", "values": "as above"}, {"step": "CH3NCH2* → CH3NCH2(g)", "times": "3", "values": "as above"}, {"step": "2 H* → H2*", "times": "2", "values": "as above"}, {"step": "H2* → H2(g)", "times": "2", "values": "as above"}]}, "by_thermodynamics": {"about": "Each reactant's most favourable overall reaction by itself or with the film, whatever its rate, among the calculated solids and this network's gases, by rev-vdW-DF2's free energy at 300 °C.", "Zr(N(CH3)2)3Cp": {"reaction": "9 ZrSi2(s) + Zr(N(CH3)2)3Cp(g) → 7 ZrSi(s) + 11 SiC(s) + 3 ZrN(s) + 23/2 H2(g)", "electronic energy, and free energy at 200, 300 and 400 °C with each gas at 1 bar, in eV": {"rev-vdW-DF2": [-8.22, -15.51, -16.51, -17.52], "r²SCAN+rVV10": [-9.4, -16.69, -17.68, -18.7], "optB88-vdW": [-9.44, -16.73, -17.73, -18.74], "RPBE": [-3.82, -11.11, -12.1, -13.12]}, "agreement": "The functionals agree on the sign at 300 °C, where they differ by up to 5.63 eV, or 35% of its mean size."}, "SiHCl3": {"reaction": "3/4 ZrSi2(s) + SiHCl3(g) → 5/2 Si(s) + 3/4 ZrCl4(g) + 1/2 H2(g)", "electronic energy, and free energy at 200, 300 and 400 °C with each gas at 1 bar, in eV": {"rev-vdW-DF2": [-0.47, -0.63, -0.66, -0.7], "r²SCAN+rVV10": [-0.46, -0.63, -0.66, -0.69], "optB88-vdW": [-0.73, -0.9, -0.93, -0.96], "RPBE": [-0.57, -0.73, -0.76, -0.8]}, "agreement": "The functionals agree on the sign at 300 °C, where they differ by up to 0.27 eV, or 36% of its mean size."}, "H2": "none"}, "decomposition_in_the_gas": {"method": "Single points in Gaussian bases in our DFT code, on PBE0-D3(BJ) structures, for the single steps that a search with the learned potential OrbMol-v2 found likeliest. Saddles have transition-state theory's rates, and bonds that break without one a ceiling, from rejoining at every collision. The rates are for 10 Pa of the vapour in 100 Pa of N2, and are forward ones alone, so less is lost where the products rejoin. Surfaces, chains and routes of several steps aren't counted, and can be far faster. Against 5 measured rates of silanes' and aluminium alkyls' eliminations at high pressure, the rates were off by a mean factor of 18.1 in ωB97M-V, 19.8 in PBE0-D3(BJ) and 86.0 in r²SCAN-D4. As free-energy barriers, in ωB97M-V, 8 differences between them of over 0.2 eV (0.68 on average) were 29% off, and 100% had the right sign. So ωB97M-V missed our pass mark (tenfold, with differences under 50% off and 85% right in sign). No transition metal's rate was checked, nor the slowing at low pressure. These rates aren't in the simulation.", "Zr(N(CH3)2)3Cp": {"fastest_at_400_°C": "Zr(N(CH3)2)3Cp → Zr(CH3NCH2)(N(CH3)2)Cp + HN(CH3)2", "log10 of the calculated channels' forward rate per second at 200, 300 and 400 °C": {"ωB97M-V": [-3.5, 0.3, 2.1], "PBE0-D3(BJ)": [-3.2, 0.6, 3.2], "r²SCAN-D4": [-3.8, 0.2, 3.0], "ωB97M(2)": [-3.7, 0.2, 2.3]}}, "SiHCl3": {"fastest_at_400_°C": "SiHCl3 → SiCl2 + HCl", "log10 of the calculated channels' forward rate per second at 200, 300 and 400 °C": {"ωB97M-V": [-18.0, -12.5, -8.6], "PBE0-D3(BJ)": [-16.2, -11.0, -7.4], "r²SCAN-D4": [-15.6, -10.5, -7.0], "ωB97M(2)": [-18.8, -13.1, -9.2], "CCSD(T)": [-18.4, -12.8, -8.9]}}, "H2": {"fastest_at_400_°C": "H2 → 2 H", "log10 of a ceiling on the calculated channels' forward rate per second at 200, 300 and 400 °C": {"ωB97M-V": [-39.8, -31.6, -25.8], "PBE0-D3(BJ)": [-38.0, -30.1, -24.5], "r²SCAN-D4": [-39.4, -31.3, -25.6], "ωB97M(2)": [-39.8, -31.6, -25.8], "CCSD(T)": [-40.2, -31.9, -26.1]}}}}, "simulated_growth": {"about": "Simulated every 25 °C. Growth is the metal's atoms a nm² in the last cycle, and counts from 0.15. It's unlimited, as in chemical vapour deposition, if it's over 30 or if a dose of the precursor by itself still deposits over a quarter as much after 200 to 1,900 s of it, on the shared steps, which lack any traps or routes that this cycle's add. That deposit may then still be changing, by tenfold or more. What one reactant deposits otherwise is named at about that share, and etching is a net loss of the metal. Such rates assume an endless supply of gas. Self-limited growth needn't be saturated, since the cycle may clear the residues that stop a reactant by itself. A window is where growth is self-limited, the metal's share of the deposit is within 9 at.% of the film's, the precursor doesn't go on depositing with its residues, and no foreign solid is named. One is named only if it's favoured at the end of every dose (in unlimited growth, of the precursor's), among the elements and the incomplete set of compounds, nearly all binary, that were calculated. The face also has to hold over one atom a nm² of each of its foreign elements, even if only in whole ligands, so a solid may be favoured within a window too. Of several, the one that gains most for each of its atoms is named, though another may be more stable. All four functionals put every checked deposition from a halide, a carbonyl or RuO4 too far uphill, by about half of its enthalpy's mean size, so a lack of growth, or etching, may be false even where they agree.", "doubt": "The precursor's carbon has no sink in the model's main runs, so any that stays shuts the face, and limits the growth by assumption. A lack of deposition by the precursor alone, or a window's upper end, is therefore no sign that it's stable. In the other limit, if its carbon can also become graphite with no barrier, which may be too easy, the precursor alone still stops up to 650 °C in rev-vdW-DF2. Other residues, or fragments that don't reach bare C, can still shut the face, so that is no sign of stability either. In rev-vdW-DF2 at 375 °C a dose converts or removes nearly all of the main solid in the one layer within reach, so with a deeper reach it might go on. Near or below the simulated amounts of Cl*, DFT's layers rebuild the face or react, so their saturation is unsure, and a real face may go on reacting.", "rev-vdW-DF2": {"outcomes": {"50 to 100 °C": "no growth of ZrSi2, with solid ZrN favoured", "125 to 150 °C": "no growth of ZrSi2, with solid Si3N4 favoured", "175 to 275 °C": "no growth of ZrSi2, with solid ZrN favoured", "300 to 350 °C": "etching, with solid ZrN favoured", "375 °C": "etching, with solid ZrN favoured; a dose converts or removes nearly all of the main solid within reach, so the amounts may depend on that assumed depth", "400 to 500 °C": "etching, with solid ZrN favoured", "525 to 650 °C": "etching, with solid SiC favoured"}, "°C": [100, 150, 200, 250, 300, 350, 400], "Zr in a cycle": [0, 0, 0, -0.035, -0.15, -0.47, -1.2], "Si in a cycle": [0, 0, -0.036, -0.07, -0.31, -0.95, -2.3], "Zr from the precursor alone, with no sink for its carbon": [0, 0, 0, 0, 0, 0, 0], "Zr from the precursor alone, if its residues can form solids, and its carbon graphite, with no barrier": [0, 0, 0, 0, 0, 0, 0], "still_changing_in_the_last_cycle": "75, 125, 175 and 225 °C", "where_the_film_loses_almost_only_Si,_which_can't_last": "200 °C", "C left in broken ligands by its first dose": [4.0, 7.3, 6.1, 3.3, 3.4, 3.2, 3.5], "at_275_°C_where_the_cycles_give_no_growth": {"left_on_each_nm2": {"Cl*": 3.6, "N*": 2.6, "Zr(Cp)*": 1.4, "CHCC*": 0.64}}}, "r²SCAN+rVV10": {"outcomes": {"50 to 425 °C": "no growth of ZrSi2, with solid Si3N4 favoured", "450 to 600 °C": "etching, with solid Si3N4 favoured", "625 to 650 °C": "etching, with solid SiC favoured"}, "°C": [100, 150, 200, 250, 300, 350, 400], "Zr in a cycle": [0, 0, 0, 0, 0, -0.019, -0.076], "Si in a cycle": [0, 0, 0.0072, 0, -0.028, -0.038, -0.15], "Zr from the precursor alone, with no sink for its carbon": [0, 0, 0, 0, 0, 0, 0], "Zr from the precursor alone, if its residues can form solids, and its carbon graphite, with no barrier": [0, 0, 0, 0, 0, 0, 0], "still_changing_in_the_last_cycle": "100 °C", "where_the_film_loses_almost_only_Si,_which_can't_last": "275 to 300 °C", "C left in broken ligands by its first dose": [3.7, 8.0, 8.7, 7.5, 5.0, 2.7, 3.3], "at_400_°C_where_the_cycles_give_no_growth": {"left_on_each_nm2": {"Si*": 4.3, "N*": 2.3, "Cl*": 1.2, "Zr(Cp)*": 1.1}}}, "optB88-vdW": {"outcomes": {"50 to 125 °C": "no growth of ZrSi2, with solid ZrN favoured", "150 to 200 °C": "no growth of ZrSi2, with solid SiC favoured", "225 to 250 °C": "no growth of ZrSi2, with solid C favoured", "275 °C": "no growth of ZrSi2, with solid ZrN favoured", "300 to 475 °C": "etching, with solid ZrN favoured", "500 to 650 °C": "etching, with solid SiC favoured"}, "°C": [100, 150, 200, 250, 300, 350, 400], "Zr in a cycle": [0, 0, 0, -0.046, -0.23, -0.61, -1.3], "Si in a cycle": [0, 0, -0.052, -0.093, -0.46, -1.2, -2.6], "Zr from the precursor alone, with no sink for its carbon": [0, 0, 0, 0, 0, 0, 0], "Zr from the precursor alone, if its residues can form solids, and its carbon graphite, with no barrier": [0, 0, 0, 0, 0, 0, 0.0054], "still_changing_in_the_last_cycle": "50, 175 and 225 °C", "where_the_film_loses_almost_only_Si,_which_can't_last": "200 °C", "C left in broken ligands by its first dose": [4.9, 8.3, 7.7, 4.9, 2.7, 3.5, 4.1], "at_275_°C_where_the_cycles_give_no_growth": {"left_on_each_nm2": {"Cl*": 3.3, "Zr(Cp)*": 1.7, "N*": 1.1, "CHCC*": 0.3}}}, "RPBE": {"outcomes": {"50 to 650 °C": "no growth of ZrSi2"}, "°C": [100, 150, 200, 250, 300, 350, 400], "Zr in a cycle": [0, 0, 0, 0, 0, 0, 0], "Si in a cycle": [0, 0, 0, 0, 0, 0, 0], "Zr from the precursor alone, with no sink for its carbon": [0, 0, 0, 0, 0, 0, 0], "Zr from the precursor alone, if its residues can form solids, and its carbon graphite, with no barrier": [0, 0, 0, 0, 0, 0, 0], "C left in broken ligands by its first dose": [0, 0, 0, 0, 0, 0, 0], "at_400_°C_where_the_cycles_give_no_growth": {"left_on_each_nm2": {"Si*": 6.6}}}, "rev-vdW-DF2, if every adsorbate crowds every other": {"50 to 125 °C": "no growth of ZrSi2, with solid ZrN favoured", "150 to 200 °C": "no growth of ZrSi2, with solid SiC favoured", "225 °C": "no growth of ZrSi2, with solid C favoured", "250 to 375 °C": "no growth of ZrSi2, with solid SiC favoured", "400 to 650 °C": "no growth of ZrSi2"}, "rev-vdW-DF2, if a metal atom can join or leave the film with one halogen, as at a kink": {"50 to 100 °C": "no growth of ZrSi2, with solid ZrN favoured", "125 to 150 °C": "no growth of ZrSi2, with solid Si3N4 favoured", "175 to 250 °C": "no growth of ZrSi2, with solid ZrN favoured", "275 °C": "no growth of ZrSi2, with solid Si3N4 favoured", "300 to 500 °C": "etching, with solid Si3N4 favoured", "525 to 650 °C": "etching, with solid SiC favoured"}}, "one_simulated_cycle": {"about": "Cycle 100 of rev-vdW-DF2's simulation at 400 °C, on each nm². Only the largest amounts are given.", "doses": [{"dose": "Zr(N(CH3)2)3Cp", "gases_given_off_less_taken_up": {"H2(g)": 0.091, "CH3NCH2(g)": 0.017, "Zr(N(CH3)2)3Cp(g)": -0.0059}, "left_after_its_purge": {"Si*": 6.5, "N*": 2.9, "Zr(cyclo[CCHCHCHCH])*": 1.6, "Zr(Cp)*": 0.083}, "change_in_solids": {}}, {"dose": "SiHCl3", "gases_given_off_less_taken_up": {"SiCl2(g)": 12, "SiHCl3(g)": -9.7, "H2(g)": 4.8, "ZrCl4(g)": 1.1, "HCl(g)": 0.13}, "left_after_its_purge": {"Si*": 5.4, "N*": 2.9, "Zr(cyclo[CCHCHCHCH])*": 1.5, "Cl*": 0.59, "Zr(Cp)*": 0.15}, "change_in_solids": {"ZrSi(s)": -0.98, "ZrSi2(s)": -0.098}}, {"dose": "H2", "gases_given_off_less_taken_up": {"HCl(g)": 0.23, "H2(g)": -0.18, "ZrCl4(g)": 0.088, "C2H4(g)": 0.014}, "left_after_its_purge": {"Si*": 6.5, "N*": 2.9, "Zr(cyclo[CCHCHCHCH])*": 1.4, "Zr(Cp)*": 0.23}, "change_in_solids": {"ZrSi2(s)": -1.1, "ZrSi(s)": 0.97}}]}, "simulated_window_up_to_400_°C": {"rev-vdW-DF2": "none", "r²SCAN+rVV10": "none", "optB88-vdW": "none", "RPBE": "none", "agreement": "No functional has one.", "rev-vdW-DF2, if every adsorbate crowds every other": "none", "rev-vdW-DF2, if a metal atom can join or leave the film with one halogen, as at a kink": "none"}}